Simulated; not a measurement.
{"material": "amorphous SiO₂/largely crystalline HfO₂ with an oxide layer of 75% Th and 25% Mo", "family": "dipole layers between amorphous silica and largely crystalline hafnia", "design": {"dopant": "Mo", "codopant": "Th", "share": 75}, "added_cations_1e14_per_cm2": {"Mo": 1.81, "Th": 5.44}, "method": "Learned potentials made this structure. NEP89 quenched the two films, and PET-MAD relaxed them, and then, with every mass set to 25 u, melted the middle of the stack at 5000 K, held it at 3200 K for 4.5 ps, cooled it to 1400 K in 9 ps and then to 100 K, and relaxed it. r²SCAN at 500 eV (PAW, Γ point, dipole correction) then relaxed it for up to 12 steps, towards 0.12 eV/Å. Atoms tagged 0 stayed where the potentials put them, and those tagged 2 moved as one body. The undoped stacks' and crystalline oxides' values were calculated beforehand in the DFT code, with the same PAW files. A threshold shift is the vacuum step of a blank, which is the same stack with a layer of HfO₂, less this stack's.", "check_against_measurements": "This method missed its check: for six elements, differences between mean shifts were 0.32 V off, where 0.25 was allowed and predicting no change gives 0.44. That supports a large change's direction, and not its size. The other quantities are unchecked. No measured shift was compared for Mo. No measured shift was compared for Th.", "limits": "There is no silicon channel, gate metal or fixed charge, and the layer was put at the interface by hand. The potentials have no explicit long-range electrostatics. PET-MAD's energies favour large dipoles more than r²SCAN's do, so it probably exaggerates differences between layers. The slab's free faces can set its gap. The melt's height is fixed by an assumed volume for each oxide, which the added thickness mostly repeats.", "note": "This is one small glass. Its step scatters from glass to glass by 0.6 to 1.2 V, depending on the layer, so only the mean of many is a prediction. A state's shares are as the DFT code divides it among the atoms, and another division would give other shares.", "zero_of_the_shifts": "The blank only adds HfO₂ to HfO₂, which should shift nothing, yet its vacuum step lies 0.26 ± 0.05 V from that of the stack with no layer, for an unknown cause. So the zero of these shifts is unsure by about that much, and those from the blank were mostly more negative than the measured ones.", "threshold_shift_of_all_cells_V": {"mean": -0.302, "standard_error": 0.068, "cells": 125, "mean_from_the_stack_with_no_layer": -0.033}, "r2SCAN": {"vacuum_step_hafnia_less_silica_eV": -0.909, "slab_gap_eV": 2.399, "highest_filled_state_shares": {"Si": 0.01, "O": 0.95, "Hf": 0.03, "Th": 0.01, "Mo": 0.0}, "lowest_empty_state_shares": {"Si": 0.0, "O": 0.37, "Hf": 0.01, "Th": 0.04, "Mo": 0.58}, "threshold_shift_V": -0.923, "largest_force_left_eV_per_angstrom": 0.653, "dopants": {"Mo": {"effective_coordination_number": 4.21, "oxygen_bond_angstrom": 1.819, "share_of_its_oxygens_on_Si": 0.11, "share_of_its_oxygens_on_Hf": 0.22}, "Th": {"effective_coordination_number": 5.96, "oxygen_bond_angstrom": 2.355, "share_of_its_oxygens_on_Si": 0.48, "share_of_its_oxygens_on_Hf": 0.3}}, "Si_O_Si_bridges": 40, "oxygens_on_one_Si": 15, "O_O_bonds": 0}, "structure_from_the_learned_potentials": {"cell_angstrom": [10.5, 10.5, 30.0], "elements": "Si O O O O Si O Si O O O O O O O O Si O O O O Si Si O Si Si Si Si O O O O O O O O O Si O O O Si Si O O O Si O Si Si Si Si O O Si O O O O O O O Si Si O O Si Si O Si O O Hf O O O Hf O O Hf O Hf Hf Hf O O O Hf Hf Hf O O O O O O O O O O O Hf O Hf Hf O O O Hf Hf O Hf O Hf O O O O O Hf Hf O O O O O Hf O O O O Hf Hf O Hf O O O O O O O Hf Hf O Th Th Th Th O O O O O O Th O O Mo O O O Th O Mo O O O O O", "tags": "11111001100110100000000001110111011111111100100110011011011010110000000121211111112121121212121212212222112111111121222221222111221221112222122211111111111111111111111111", "positions_angstrom": [[2.619, 9.707, 10.899], [3.608, 0.081, 14.924], [7.394, 10.405, 12.074], [2.454, 8.108, 10.745], [4.006, 10.38, 10.36], [8.188, 0.898, 6.777], [1.486, 5.811, 5.128], [2.444, 9.902, 14.042], [8.596, 3.742, 15.952], [5.612, 6.841, 7.124], [10.018, 4.666, 8.387], [8.667, 2.348, 11.298], [6.35, 5.853, 11.854], [2.063, 1.444, 7.748], [8.77, 9.008, 10.312], [3.98, 1.221, 5.799], [5.26, 0.381, 6.37], [0.76, 6.857, 7.443], [5.217, 0.581, 7.97], [10.128, 4.132, 5.881], [8.543, 2.496, 7.103], [6.962, 6.324, 7.923], [1.515, 7.2, 6.037], [6.756, 0.891, 5.965], [4.861, 9.972, 9.079], [1.926, 6.605, 11.002], [10.24, 2.44, 10.952], [4.646, 6.591, 16.777], [9.312, 0.175, 5.802], [0.531, 5.06, 13.802], [6.7, 4.037, 13.775], [3.92, 2.614, 16.582], [3.102, 7.544, 6.251], [9.996, 9.818, 12.462], [8.731, 5.204, 12.54], [2.619, 10.116, 12.443], [6.262, 9.41, 9.667], [10.454, 0.653, 13.258], [1.504, 10.341, 9.944], [0.056, 1.81, 9.446], [6.433, 5.466, 9.236], [7.578, 8.038, 14.31], [1.259, 4.335, 5.841], [4.125, 8.691, 8.386], [1.77, 5.791, 9.608], [7.865, 5.227, 7.057], [2.407, 1.551, 6.118], [1.19, 7.973, 19.144], [7.269, 5.429, 13.17], [0.943, 5.465, 8.264], [9.067, 4.085, 7.136], [7.737, 9.163, 9.082], [4.825, 8.182, 16.579], [0.387, 9.993, 7.667], [8.573, 9.329, 11.883], [9.168, 1.277, 14.064], [1.448, 0.438, 5.422], [0.55, 1.643, 12.125], [7.117, 6.467, 14.398], [7.754, 7.709, 8.356], [0.167, 4.001, 11.227], [8.077, 10.421, 8.122], [6.228, 4.809, 10.658], [10.349, 5.161, 12.34], [0.643, 8.482, 5.484], [5.111, 9.277, 6.045], [0.287, 9.986, 6.044], [4.492, 8.036, 6.929], [2.027, 2.975, 5.384], [0.948, 0.635, 8.668], [1.867, 4.512, 7.344], [1.058, 0.235, 14.369], [8.464, 9.696, 23.334], [6.59, 7.939, 19.233], [4.583, 9.689, 24.82], [8.761, 2.689, 21.18], [10.16, 0.944, 20.705], [5.989, 2.63, 21.069], [7.171, 2.425, 17.502], [2.47, 6.283, 19.41], [3.478, 9.778, 21.267], [5.066, 7.906, 20.782], [0.629, 0.935, 24.431], [2.282, 9.703, 19.656], [7.348, 0.947, 23.05], [8.749, 6.257, 20.869], [8.765, 8.172, 15.439], [5.88, 0.942, 24.444], [7.355, 6.028, 19.194], [3.221, 6.18, 23.34], [3.564, 0.906, 19.199], [1.774, 9.682, 24.858], [3.265, 6.31, 17.56], [4.583, 6.184, 24.821], [3.676, 8.104, 19.382], [1.775, 6.18, 24.858], [6.288, 0.873, 19.274], [7.028, 6.196, 24.872], [1.778, 2.681, 24.857], [1.009, 4.416, 18.925], [4.633, 4.44, 22.856], [0.631, 7.933, 24.435], [4.629, 0.937, 22.859], [0.63, 4.432, 24.434], [2.294, 2.633, 19.585], [1.108, 0.906, 19.223], [4.586, 2.692, 24.813], [9.214, 8.517, 18.9], [7.424, 2.588, 19.572], [10.212, 7.929, 20.663], [0.504, 7.055, 16.569], [4.896, 0.881, 20.776], [10.314, 9.792, 16.893], [10.143, 4.474, 20.666], [9.876, 0.947, 22.847], [3.457, 2.595, 21.225], [9.88, 7.941, 22.851], [4.633, 7.932, 22.862], [9.833, 9.696, 24.805], [5.88, 4.442, 24.446], [8.466, 6.196, 23.34], [1.937, 4.611, 16.078], [7.351, 7.944, 23.054], [7.029, 2.693, 24.866], [7.026, 9.694, 24.863], [0.717, 2.352, 16.52], [4.906, 4.385, 20.767], [8.754, 9.716, 21.124], [2.102, 0.932, 23.043], [9.834, 6.19, 24.813], [3.536, 6.192, 21.167], [8.464, 2.697, 23.335], [3.219, 9.683, 23.341], [0.801, 6.155, 20.832], [7.515, 9.748, 19.434], [0.788, 9.668, 21.038], [9.878, 4.444, 22.85], [2.106, 7.931, 23.05], [7.351, 4.449, 23.055], [2.102, 4.432, 23.044], [0.78, 2.754, 20.922], [9.836, 2.692, 24.807], [5.882, 7.94, 24.448], [3.219, 2.684, 23.336], [6.004, 3.317, 10.965], [10.188, 4.747, 17.03], [6.236, 3.863, 16.114], [7.117, 1.898, 12.773], [2.493, 6.148, 14.25], [8.888, 1.044, 19.097], [8.871, 4.258, 19.041], [2.551, 2.876, 14.101], [6.607, 1.597, 15.103], [4.478, 5.712, 15.358], [8.185, 8.046, 12.801], [8.824, 1.263, 16.466], [0.428, 6.562, 11.693], [8.73, 6.466, 17.611], [9.701, 8.15, 17.033], [7.518, 10.035, 17.237], [2.931, 5.933, 12.082], [3.496, 4.316, 19.345], [5.417, 10.233, 16.193], [2.314, 8.311, 14.317], [2.333, 2.886, 15.783], [6.498, 9.168, 14.556], [6.039, 6.109, 20.857], [6.019, 5.883, 17.356], [6.313, 4.268, 19.219], [6.049, 9.661, 21.013]]}, "structure_after_r2SCAN": {"cell_angstrom": [10.5, 10.5, 30.0], "elements": "Si O O O O Si O Si O O O O O O O O Si O O O O Si Si O Si Si Si Si O O O O O O O O O Si O O O Si Si O O O Si O Si Si Si Si O O Si O O O O O O O Si Si O O Si Si O Si O O Hf O O O Hf O O Hf O Hf Hf Hf O O O Hf Hf Hf O O O O O O O O O O O Hf O Hf Hf O O O Hf Hf O Hf O Hf O O O O O Hf Hf O O O O O Hf O O O O Hf Hf O Hf O O O O O O O Hf Hf O Th Th Th Th O O O O O O Th O O Mo O O O Th O Mo O O O O O", "tags": "11111001100110100000000001110111011111111100100110011011011010110000000121211111112121121212121212212222112111111121222221222111221221112222122211111111111111111111111111", "positions_angstrom": [[2.624, 9.724, 10.921], [3.301, 0.212, 15.09], [7.47, 10.33, 11.884], [2.465, 8.125, 10.777], [4.013, 10.394, 10.361], [8.188, 0.898, 6.777], [1.486, 5.811, 5.128], [2.336, 9.902, 14.057], [8.791, 3.302, 15.64], [5.612, 6.841, 7.124], [10.018, 4.666, 8.387], [8.608, 2.42, 11.108], [6.372, 5.818, 11.806], [2.063, 1.444, 7.748], [8.856, 8.943, 10.186], [3.98, 1.221, 5.799], [5.26, 0.381, 6.37], [0.76, 6.857, 7.443], [5.217, 0.581, 7.97], [10.128, 4.132, 5.881], [8.543, 2.496, 7.103], [6.962, 6.324, 7.923], [1.515, 7.2, 6.037], [6.756, 0.891, 5.965], [4.861, 9.972, 9.079], [1.964, 6.602, 11.015], [10.192, 2.47, 10.859], [4.853, 6.574, 16.377], [9.312, 0.175, 5.802], [0.501, 4.909, 13.835], [6.824, 3.947, 13.608], [4.252, 2.426, 16.265], [3.102, 7.544, 6.251], [10.067, 9.682, 12.302], [8.787, 5.195, 12.408], [2.636, 10.162, 12.469], [6.265, 9.399, 9.642], [10.362, 0.565, 13.065], [1.519, 10.351, 9.943], [0.046, 1.818, 9.374], [6.389, 5.476, 9.207], [7.707, 7.959, 14.176], [1.259, 4.335, 5.841], [4.125, 8.691, 8.386], [1.749, 5.823, 9.604], [7.865, 5.227, 7.057], [2.407, 1.551, 6.118], [1.285, 7.618, 18.532], [7.343, 5.375, 13.067], [0.943, 5.465, 8.264], [9.067, 4.085, 7.136], [7.74, 9.156, 9.054], [4.993, 8.189, 16.407], [0.387, 9.993, 7.667], [8.621, 9.233, 11.748], [9.039, 1.107, 13.839], [1.448, 0.438, 5.422], [0.461, 1.609, 12.014], [7.307, 6.377, 14.33], [7.754, 7.709, 8.356], [0.228, 3.983, 11.194], [8.077, 10.421, 8.122], [6.125, 4.806, 10.606], [10.4, 5.102, 12.339], [0.643, 8.482, 5.484], [5.111, 9.277, 6.045], [0.287, 9.986, 6.044], [4.492, 8.036, 6.929], [2.027, 2.975, 5.384], [0.948, 0.635, 8.668], [1.867, 4.512, 7.344], [0.89, 0.184, 14.266], [8.631, 9.367, 22.802], [6.789, 7.601, 18.817], [4.75, 9.36, 24.288], [8.92, 2.35, 20.668], [10.342, 0.625, 20.221], [6.145, 2.308, 20.511], [7.305, 1.898, 16.994], [2.618, 5.929, 18.88], [3.595, 9.498, 20.721], [5.248, 7.539, 20.277], [0.796, 0.606, 23.899], [2.42, 9.365, 19.088], [7.516, 0.618, 22.518], [8.922, 5.925, 20.384], [9.048, 8.103, 15.143], [6.048, 0.613, 23.912], [7.53, 5.688, 18.662], [3.388, 5.851, 22.808], [3.726, 0.539, 18.587], [1.942, 9.353, 24.326], [3.402, 6.159, 17.008], [4.751, 5.855, 24.289], [3.792, 7.732, 18.956], [1.943, 5.851, 24.326], [6.401, 0.503, 18.748], [7.196, 5.867, 24.34], [1.946, 2.352, 24.325], [1.154, 4.146, 18.409], [4.801, 4.111, 22.324], [0.799, 7.604, 23.903], [4.797, 0.608, 22.327], [0.798, 4.104, 23.902], [2.412, 2.331, 19.014], [1.265, 0.596, 18.743], [4.754, 2.363, 24.281], [9.349, 8.155, 18.488], [7.583, 2.256, 19.056], [10.385, 7.581, 20.176], [0.752, 6.691, 16.011], [5.009, 0.541, 20.23], [10.722, 9.439, 16.7], [10.289, 4.168, 20.131], [10.044, 0.618, 22.315], [3.605, 2.264, 20.643], [10.048, 7.612, 22.319], [4.801, 7.603, 22.33], [10.001, 9.367, 24.273], [6.047, 4.113, 23.914], [8.634, 5.867, 22.807], [2.3, 4.152, 15.64], [7.519, 7.615, 22.522], [7.196, 2.365, 24.334], [7.193, 9.365, 24.331], [0.981, 2.082, 16.206], [5.044, 4.04, 20.208], [8.92, 9.419, 20.647], [2.27, 0.604, 22.511], [10.002, 5.862, 24.28], [3.718, 5.815, 20.644], [8.632, 2.368, 22.803], [3.387, 9.354, 22.809], [0.988, 5.845, 20.326], [7.676, 9.408, 18.988], [0.957, 9.315, 20.488], [10.045, 4.115, 22.318], [2.274, 7.602, 22.518], [7.518, 4.12, 22.523], [2.27, 4.103, 22.512], [0.943, 2.457, 20.384], [10.004, 2.363, 24.275], [6.049, 7.611, 23.916], [3.386, 2.355, 22.804], [5.82, 3.321, 10.862], [10.472, 4.391, 16.374], [6.378, 3.548, 15.879], [6.977, 1.822, 12.489], [2.61, 6.137, 14.234], [9.071, 0.726, 18.632], [8.987, 3.917, 18.558], [2.917, 2.478, 13.689], [6.24, 1.508, 14.614], [4.698, 5.852, 14.894], [8.206, 7.946, 12.628], [9.23, 0.856, 16.189], [0.507, 6.528, 11.783], [9.016, 6.138, 17.133], [10.026, 7.814, 16.687], [7.758, 9.75, 16.858], [2.995, 5.888, 12.022], [3.648, 4.017, 18.772], [5.59, 10.294, 16.067], [2.3, 8.334, 14.308], [2.687, 2.396, 15.357], [6.638, 9.085, 14.455], [6.221, 5.706, 20.304], [6.148, 5.766, 16.998], [6.444, 3.893, 18.549], [6.175, 9.333, 20.522]]}, "run_times": ["melt and quench of 2 cells with the learned potential PET-MAD, 64 runs (170 atoms): 2,316 to 6,025 s each on 4 vCPUs (AMD EPYC, Intel Xeon).", "r²SCAN relaxation, 127 runs (170 atoms): 137 to 1,621 s each on 16 vCPUs (AMD EPYC, Intel Xeon).", "HSE06 single point, 4 runs (170 atoms): 528 to 2,302 s each on 16 vCPUs (AMD EPYC, Intel Xeon)."]}